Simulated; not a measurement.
{"formula": "LiNb3O8", "space_group": "P2_1/c", "property": "Raman spectrum", "method": {"name": "harmonic modes at Γ, from force constants, Born charges and Raman tensors by perturbation theory in r²SCAN, with Placzek's formula for a powder's areas at 532 nm and 300 K, off resonance", "program": "The DFT code, with our own scripts for the modes, their symmetries and their areas", "known_error": "In our tests on 40 insulators, half of 110 measured Raman lines were met within 1.4%, and nine in ten within 7%; the line of largest area was the one that is measured strongest in 8 of 10 crystals (whose spectra we took from memory), and no efficiency was set against a measured one."}, "notes": ["Strongest means of largest area. Widths aren't calculated, and a narrow line may stand taller.", "Only a few kinds of bond are examined in naming a mode's motion, so it may also stretch others.", "The remaining notes are on the crystal's structure and ground state.", "In a wide-gap oxide of Ti, V, Nb, Ta, Mo or W, the gap in r²SCAN is typically 0 to 15% below the measured edge of absorption, by our tests."], "caution": "Some of these results are doubtful; see the notes after them.", "values": {"lines_allowed_by_symmetry": 72, "strongest_line_cm-1": 536, "strongest_line_percent_of_area": 12, "strongest_line_efficiency_1e-9_per_cm_per_sr": 500, "total_efficiency_1e-9_per_cm_per_sr": 4100, "lines": [{"frequency_cm-1": 61, "symmetry": "Bg", "area_percent_of_strongest": 6, "kinetic_energy_and_motion": "Nb 79%, O 20%"}, {"frequency_cm-1": 63, "symmetry": "Ag", "area_percent_of_strongest": 4, "kinetic_energy_and_motion": "Nb 75%, O 25%"}, {"frequency_cm-1": 82, "symmetry": "Bg", "area_percent_of_strongest": 14, "kinetic_energy_and_motion": "Nb 86%"}, {"frequency_cm-1": 97, "symmetry": "Ag", "area_percent_of_strongest": 20, "kinetic_energy_and_motion": "Nb 83%"}, {"frequency_cm-1": 115, "symmetry": "Bg", "area_percent_of_strongest": 3, "kinetic_energy_and_motion": "Nb 73%, O 26%"}, {"frequency_cm-1": 127, "symmetry": "Bg", "area_percent_of_strongest": "<1", "kinetic_energy_and_motion": "Nb 69%, O 31%"}, {"frequency_cm-1": 138, "symmetry": "Ag", "area_percent_of_strongest": 35, "kinetic_energy_and_motion": "Nb 78%, O 20%"}, {"frequency_cm-1": 144, "symmetry": "Bg", "area_percent_of_strongest": 2, "kinetic_energy_and_motion": "Nb 70%, O 22%"}, {"frequency_cm-1": 149, "symmetry": "Ag", "area_percent_of_strongest": 7, "kinetic_energy_and_motion": "Nb 70%, O 27%"}, {"frequency_cm-1": 156, "symmetry": "Ag", "area_percent_of_strongest": 19, "kinetic_energy_and_motion": "Nb 69%, O 28%"}, {"frequency_cm-1": 162, "symmetry": "Ag", "area_percent_of_strongest": 9, "kinetic_energy_and_motion": "O 41%, Nb 41%, Li 18%"}, {"frequency_cm-1": 172, "symmetry": "Bg", "area_percent_of_strongest": "<1", "kinetic_energy_and_motion": "Nb 45%, O 36%, Li 19%"}, {"frequency_cm-1": 185, "symmetry": "Ag", "area_percent_of_strongest": 3, "kinetic_energy_and_motion": "Nb 47%, O 38%"}, {"frequency_cm-1": 189, "symmetry": "Bg", "area_percent_of_strongest": 3, "kinetic_energy_and_motion": "O 83%, Nb 16%"}, {"frequency_cm-1": 197, "symmetry": "Bg", "area_percent_of_strongest": "<1", "kinetic_energy_and_motion": "O 57%, Nb 38%"}, {"frequency_cm-1": 203, "symmetry": "Ag", "area_percent_of_strongest": 14, "kinetic_energy_and_motion": "Nb 38%, O 37%, Li 24%"}, {"frequency_cm-1": 204, "symmetry": "Bg", "area_percent_of_strongest": 1, "kinetic_energy_and_motion": "Nb 57%, O 36%"}, {"frequency_cm-1": 208, "symmetry": "Bg", "area_percent_of_strongest": 5, "kinetic_energy_and_motion": "Li 46%, O 31%, Nb 23%"}, {"frequency_cm-1": 219, "symmetry": "Ag", "area_percent_of_strongest": 20, "kinetic_energy_and_motion": "O 56%, Nb 30%"}, {"frequency_cm-1": 223, "symmetry": "Ag", "area_percent_of_strongest": 7, "kinetic_energy_and_motion": "Nb 43%, O 34%, Li 23%"}, {"frequency_cm-1": 226, "symmetry": "Ag", "area_percent_of_strongest": 11, "kinetic_energy_and_motion": "O 51%, Nb 46%"}, {"frequency_cm-1": 238, "symmetry": "Bg", "area_percent_of_strongest": "<1", "kinetic_energy_and_motion": "Nb 40%, O 31%, Li 29%"}, {"frequency_cm-1": 247, "symmetry": "Ag", "area_percent_of_strongest": 3, "kinetic_energy_and_motion": "O 54%, Li 24%, Nb 22%"}, {"frequency_cm-1": 249, "symmetry": "Bg", "area_percent_of_strongest": 3, "kinetic_energy_and_motion": "O 50%, Li 38%"}, {"frequency_cm-1": 255, "symmetry": "Bg", "area_percent_of_strongest": 1, "kinetic_energy_and_motion": "O 52%, Nb 30%, Li 18%"}, {"frequency_cm-1": 257, "symmetry": "Ag", "area_percent_of_strongest": 2, "kinetic_energy_and_motion": "Li 50%, O 38%"}, {"frequency_cm-1": 267, "symmetry": "Bg", "area_percent_of_strongest": 3, "kinetic_energy_and_motion": "O 68%, Nb 20%"}, {"frequency_cm-1": 270, "symmetry": "Ag", "area_percent_of_strongest": 40, "kinetic_energy_and_motion": "O 69%, Nb 21%"}, {"frequency_cm-1": 274, "symmetry": "Ag", "area_percent_of_strongest": 12, "kinetic_energy_and_motion": "O 74%, Nb 23%"}, {"frequency_cm-1": 286, "symmetry": "Ag", "area_percent_of_strongest": 20, "kinetic_energy_and_motion": "O 86%"}, {"frequency_cm-1": 289, "symmetry": "Bg", "area_percent_of_strongest": 8, "kinetic_energy_and_motion": "O 50%, Li 29%, Nb 21%"}, {"frequency_cm-1": 300, "symmetry": "Ag", "area_percent_of_strongest": 2, "kinetic_energy_and_motion": "O 69%, Li 24%"}, {"frequency_cm-1": 305, "symmetry": "Bg", "area_percent_of_strongest": 4, "kinetic_energy_and_motion": "O 79%"}, {"frequency_cm-1": 323, "symmetry": "Ag", "area_percent_of_strongest": 6, "kinetic_energy_and_motion": "O 85%"}, {"frequency_cm-1": 328, "symmetry": "Bg", "area_percent_of_strongest": "<1", "kinetic_energy_and_motion": "Li 46%, O 41%"}, {"frequency_cm-1": 335, "symmetry": "Ag", "area_percent_of_strongest": 12, "kinetic_energy_and_motion": "Li 51%, O 40%"}, {"frequency_cm-1": 339, "symmetry": "Bg", "area_percent_of_strongest": 12, "kinetic_energy_and_motion": "O 77%, Nb 19%"}, {"frequency_cm-1": 344, "symmetry": "Bg", "area_percent_of_strongest": 13, "kinetic_energy_and_motion": "O 89%"}, {"frequency_cm-1": 356, "symmetry": "Bg", "area_percent_of_strongest": 1, "kinetic_energy_and_motion": "O 95%"}, {"frequency_cm-1": 357, "symmetry": "Ag", "area_percent_of_strongest": 23, "kinetic_energy_and_motion": "O 94%"}, {"frequency_cm-1": 367, "symmetry": "Ag", "area_percent_of_strongest": 8, "kinetic_energy_and_motion": "O 92%"}, {"frequency_cm-1": 381, "symmetry": "Bg", "area_percent_of_strongest": 2, "kinetic_energy_and_motion": "O 91%"}, {"frequency_cm-1": 383, "symmetry": "Ag", "area_percent_of_strongest": 4, "kinetic_energy_and_motion": "O 91%"}, {"frequency_cm-1": 402, "symmetry": "Bg", "area_percent_of_strongest": 1, "kinetic_energy_and_motion": "O 94%"}, {"frequency_cm-1": 402, "symmetry": "Ag", "area_percent_of_strongest": 8, "kinetic_energy_and_motion": "O 89%"}, {"frequency_cm-1": 412, "symmetry": "Bg", "area_percent_of_strongest": "<1", "kinetic_energy_and_motion": "O 93%"}, {"frequency_cm-1": 418, "symmetry": "Ag", "area_percent_of_strongest": 17, "kinetic_energy_and_motion": "O 82%"}, {"frequency_cm-1": 429, "symmetry": "Ag", "area_percent_of_strongest": 23, "kinetic_energy_and_motion": "O 89%"}, {"frequency_cm-1": 438, "symmetry": "Bg", "area_percent_of_strongest": "<1", "kinetic_energy_and_motion": "O 88%"}, {"frequency_cm-1": 440, "symmetry": "Bg", "area_percent_of_strongest": 2, "kinetic_energy_and_motion": "O 83%, Nb 15%; stretches Nb–O"}, {"frequency_cm-1": 461, "symmetry": "Ag", "area_percent_of_strongest": 9, "kinetic_energy_and_motion": "O 79%, Nb 17%"}, {"frequency_cm-1": 462, "symmetry": "Bg", "area_percent_of_strongest": 3, "kinetic_energy_and_motion": "O 86%; stretches Nb–O"}, {"frequency_cm-1": 486, "symmetry": "Bg", "area_percent_of_strongest": 2, "kinetic_energy_and_motion": "O 88%; stretches Nb–O"}, {"frequency_cm-1": 489, "symmetry": "Ag", "area_percent_of_strongest": 11, "kinetic_energy_and_motion": "O 97%; stretches Nb–O"}, {"frequency_cm-1": 508, "symmetry": "Bg", "area_percent_of_strongest": "<1", "kinetic_energy_and_motion": "O 77%, Nb 21%; stretches Nb–O"}, {"frequency_cm-1": 509, "symmetry": "Ag", "area_percent_of_strongest": 14, "kinetic_energy_and_motion": "O 79%, Nb 19%; stretches Nb–O"}, {"frequency_cm-1": 536, "symmetry": "Ag", "area_percent_of_strongest": 100, "kinetic_energy_and_motion": "O 96%; stretches Nb–O"}, {"frequency_cm-1": 552, "symmetry": "Bg", "area_percent_of_strongest": 1, "kinetic_energy_and_motion": "O 89%; stretches Nb–O"}, {"frequency_cm-1": 565, "symmetry": "Ag", "area_percent_of_strongest": 4, "kinetic_energy_and_motion": "O 93%; stretches Nb–O"}, {"frequency_cm-1": 609, "symmetry": "Bg", "area_percent_of_strongest": 1, "kinetic_energy_and_motion": "O 92%; stretches Nb–O"}, {"frequency_cm-1": 623, "symmetry": "Ag", "area_percent_of_strongest": 74, "kinetic_energy_and_motion": "O 92%; stretches Nb–O"}, {"frequency_cm-1": 637, "symmetry": "Ag", "area_percent_of_strongest": 44, "kinetic_energy_and_motion": "O 87%; stretches Nb–O"}, {"frequency_cm-1": 648, "symmetry": "Bg", "area_percent_of_strongest": "<1", "kinetic_energy_and_motion": "O 87%; stretches Nb–O"}, {"frequency_cm-1": 667, "symmetry": "Bg", "area_percent_of_strongest": 1, "kinetic_energy_and_motion": "O 83%, Nb 17%; stretches Nb–O"}, {"frequency_cm-1": 671, "symmetry": "Ag", "area_percent_of_strongest": 50, "kinetic_energy_and_motion": "O 83%, Nb 16%; stretches Nb–O"}, {"frequency_cm-1": 706, "symmetry": "Ag", "area_percent_of_strongest": 52, "kinetic_energy_and_motion": "O 79%, Nb 20%; stretches Nb–O"}, {"frequency_cm-1": 713, "symmetry": "Bg", "area_percent_of_strongest": 6, "kinetic_energy_and_motion": "O 81%, Nb 18%; stretches Nb–O"}, {"frequency_cm-1": 812, "symmetry": "Ag", "area_percent_of_strongest": 9, "kinetic_energy_and_motion": "O 97%; stretches Nb–O"}, {"frequency_cm-1": 819, "symmetry": "Bg", "area_percent_of_strongest": "<1", "kinetic_energy_and_motion": "O 96%; stretches Nb–O"}, {"frequency_cm-1": 844, "symmetry": "Bg", "area_percent_of_strongest": "<1", "kinetic_energy_and_motion": "O 90%; stretches Nb–O"}, {"frequency_cm-1": 889, "symmetry": "Ag", "area_percent_of_strongest": 12, "kinetic_energy_and_motion": "O 93%; stretches Nb–O"}, {"frequency_cm-1": 902, "symmetry": "Bg", "area_percent_of_strongest": 2, "kinetic_energy_and_motion": "O 95%; stretches Nb–O"}], "optical_modes_by_where_symmetry_allows_them": {"Raman": "36Ag + 36Bg", "infrared": "35Au + 34Bu"}, "mean_electronic_permittivity": 5.16}, "structure": {"cell": {"a": 7.492, "b": 5.025, "c": 15.329, "beta": 107.31}, "sites": [["Li", "4e", 0.2393, 0.2425, 0.0793], ["Nb", "4e", 0.0189, 0.7416, 0.1649], ["Nb", "4e", 0.2516, 0.7452, 0.4258], ["Nb", "4e", 0.4912, 0.2333, 0.3314], ["O", "4e", 0.0003, 0.0625, 0.0986], ["O", "4e", 0.0851, 0.584, 0.7837], ["O", "4e", 0.1479, 0.0667, 0.451], ["O", "4e", 0.2364, 0.5973, 0.155], ["O", "4e", 0.279, 0.0813, 0.8451], ["O", "4e", 0.3527, 0.6031, 0.5395], ["O", "4e", 0.4143, 0.0678, 0.2177], ["O", "4e", 0.4613, 0.578, 0.8994]], "relaxed_in": "r²SCAN", "starting_structure": "a measured one from the Crystallography Open Database"}, "ground_state": {"method": "r²SCAN", "program": "dft", "energy_above_hull_meV_per_atom": 0, "magnetic_order": "none"}, "notes_on_the_results": {"notes": ["The line at 623 cm⁻¹ is 74% as strong as the strongest, so the calculation's error could make them change places.", "In the vibration at 536 cm⁻¹, with the largest move of an atom taken as 0.1 Å, the first-order changes of length include −0.07 to +0.10 Å for Nb–O (1.83 to 2.14 Å long, and changing most at 1.95) and −0.02 to 0.00 Å for Li–O (2.10 to 2.35 Å long, and changing most at 2.13).", "For the three strongest lines, the sites with at least 15% of the kinetic energy are: O2 (59%) and O5 (16%) in the Ag line at 536 cm⁻¹; O1 (25%), O5 (24%) and O4 (18%) in the Ag line at 623 cm⁻¹; O6 (49%) in the Ag line at 706 cm⁻¹. An element's sites are numbered in the structure's order.", "A separate calculation of its harmonic spectrum, by frozen waves, found no imaginary mode at its own wavevectors."]}, "run_times": {"this_property": ["r²SCAN DFPT Γ-point phonons, permittivity and Born charges with their ground state (48 atoms, 18 k-points, further k-points of its own for the field's response): 4.4 min on 16 vCPUs (AMD EPYC).", "r²SCAN DFPT Raman tensors and χ⁽²⁾ with their ground state (48 atoms, 9 k-points, 24-point k-mesh for the density and further k-points of its own for the field's response): 3.4 min on 16 vCPUs (AMD EPYC).", "Together these used 2.1 vCPU-hours."]}}